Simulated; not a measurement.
{"formula": "Tl3Cu3Ta2S8", "space_group": "C2", "property": "point defect", "of": {"defect": "interstitial H"}, "method": {"name": "r²SCAN+rVV10 supercell at one k-point, searched from several starting structures in PBEsol, corrected for its size, and set against HSE06's band edges", "program": "VASP 6.6.1, with our DFT code for the band edges and the permittivity, and pydefect 0.10.1 for the correction", "known_error": "Hydrogen's levels were 0.07 eV from measured ones on average in eight semiconductors; formation energies were 0.5 eV off for Schottky and Frenkel pairs, nearly all in halides, and a like calculation of neutral oxygen vacancies was 0.8 eV off."}, "notes": ["Charges from +1 to −1 were calculated, in a supercell of 64 atoms whose images lie 11.7 Å apart. There, at one mean-value k-point, away from Γ, VASP relaxed twelve defect structures with PBEsol, and then, with r²SCAN+rVV10, the best at each charge that the defect held. A relaxation stops, often at its first step in the second functional, once it is predicted to gain under 4 meV more in the first or 8 meV in the second, and that gain is counted. One that runs out of steps may have up to 50 meV left. The size correction (after Kumagai and Oba) uses a static permittivity of 13.4 to 18.8 by axis.", "H₂ is taken as no richer than at 1000 K and 1 bar, and all else is at 0 K. Steam and hydrogen's other gaseous compounds are counted only as solids at 0 K, so in a crystal that hydrogen reduces easily the true formation energy is higher.", "Only its likeliest places were calculated, so a lower one may have been missed. Only the nearest neighbours are listed, so longer bonds may be left out. In such a compound of Tl, HSE06's gap may be too wide as well as too narrow, and the levels' depths err with it. The edges' error also passes into the formation energies of charged states, and of those with a shallow or localised carrier.", "The remaining notes are on the crystal's structure and ground state.", "r²SCAN+rVV10 puts Cu's and Ag's filled d levels too high, so such a compound's gap is typically 0.6 to 1.1 eV too narrow, and can close.", "With spin–orbit coupling a gap in r²SCAN+rVV10 is usually too narrow, so it needn't be nearer the real one than the gap without."], "structure": {"cell": {"a": 19.234, "b": 5.514, "c": 7.237, "beta": 96.31}, "sites": [["Tl", "2a", 0, 0, 0], ["Tl", "4c", 0.1785, 0.5091, 0.2071], ["Cu", "2b", 0, 0.747, 0.5], ["Cu", "4c", 0.1263, 0.2452, 0.6808], ["Ta", "4c", 0.1317, 0.7449, 0.6911], ["S", "4c", 0.0383, 0.5094, 0.7564], ["S", "4c", 0.0945, 0.9798, 0.436], ["S", "4c", 0.1663, 1.0016, 0.9319], ["S", "4c", 0.2191, 0.4918, 0.6293]], "relaxed_in": "r²SCAN+rVV10", "starting_structure": "a calculated one from the Materials Project"}, "values": {"host_band_gap_eV": 2.62, "stable_charges": [1, -1], "transition_levels": [{"charges": "+1/-1", "above_valence_band_eV": 1.52, "below_conduction_band_eV": 1.1}], "formation_energy_with_fermi_level_at_valence_band_top_eV": {"+1": 0.34, "-1": 3.38}, "formation_energy_with_fermi_level_in_mid_gap_eV": 1.65, "growth_for_these_energies": {"favours_the_defect": "most", "chemical_potentials_from_elements_at_0_K_eV": {"H": -0.71}, "in_equilibrium_with": ["H₂ gas at 1000 K and 1 bar"]}}, "ground_state": {"method": "r²SCAN+rVV10", "program": "our DFT code", "energy_above_hull_meV_per_atom": 0, "magnetic_order": "none"}, "notes_on_the_results": {"notes": ["Aligned by the mean electrostatic potential, HSE06's valence-band top lies 0.49 eV below r²SCAN+rVV10's, and its conduction-band bottom 0.17 eV above r²SCAN+rVV10's, whose gap is 1.96 eV with the supercell's settings. These values leave out spin–orbit coupling, which narrows the ground state's gap by 0.22 eV. Unless it is said below, a deep level stays put while those edges move, so its depth changes by that edge's shift.", "The level (+1/−1) takes more than one electron at once (negative U), and there the charge 0 lies 0.28 eV higher with its electron self-trapped (and its self-interaction taken out).", "At a charge of +1, it has 1 S at 1.37 Å. At a charge of −1, it has 1 Ta at 1.82 Å and 1 Tl at 2.15 Å.", "The following capture's numbers are only for information, and aren't settled, since one of its two states is never stable. At a charge of 0 the defect can capture a hole from the valence-band top, which frees 1.80 eV. The atoms then move, by 7.7 amu^½ Å in mass-weighted distance, and give 0.52 eV to phonons, so the emission peaks at 1.28 eV. Of that relaxation, 0.14 eV is the correction for the cell's size, mostly for the ions' polarisation beyond it. The motion and its forces are only those within the cell. By the forces that set off that motion, the phonons' mean energy is 42 meV, and so the Huang–Rhys factor is 12. That makes the band 0.35 eV wide at half its height in the cold, and 0.43 eV at 300 K. The two states' parabolas cross 0.78 eV up, which is the classical barrier to capture without light. Any error in HSE06's gap passes into these energies. This capture is at the level (+1/0), 1.80 eV above the valence-band top and 0.82 eV below the conduction-band bottom. That isn't among the levels above, since the state at a charge of 0 misses being stable by 0.28 eV where it comes nearest. In that state the electron traps itself. 43% of its orbital is on one Ta, with 15% on one Cu and 9% on one S nearby. The Ta's 4 bonds to S, of 2.24 to 2.43 Å, change by between −0.05 and +0.06 Å. Farther out, one H at 2.93 Å moves most, by 0.70 Å.", "With the Fermi level at the valence-band top, the formation energy is 2.14 eV at a charge of 0. By these runs that charge is never stable."]}, "run_times": {"this_property": ["Our DFT code, r²SCAN single point (16 atoms, 30 k-points): 19 s on 4 vCPUs (AMD EPYC).", "Our DFT code, r²SCAN single point (16 atoms, 135 k-points): 12 s on 16 vCPUs (AMD EPYC).", "Our DFT code, r²SCAN single point with band energies, 2 runs (16 atoms, 30 k-points): 11 s (bands at 27 k-points) and 27 s (bands at 79 k-points) on 16 vCPUs (AMD EPYC).", "Our DFT code, HSE06 single point with band energies (16 atoms, 30 k-points, bands at 2 k-points): 3.1 min on 16 vCPUs (Intel Xeon).", "Our DFT code, r²SCAN single point with band energies (16 atoms, 48 k-points, bands at 4 k-points): 36 s on 4 vCPUs (Intel Xeon).", "Our DFT code, r²SCAN DFPT Γ-point phonons, permittivity and Born charges with their ground state (16 atoms, 48 k-points, further k-points of its own for the field's response): 2.4 min on 16 vCPUs (Intel Xeon).", "Our DFT code, r²SCAN DFPT Γ-point phonons with their ground state (16 atoms, 162 k-points): 4.1 min on 16 vCPUs (Intel Xeon).", "pydefect, finite-size charge corrections, 18 runs: 2 to 4 s each on 4 vCPUs (AMD EPYC), summing to 46 s.", "Its runs, timed or not, include those on the perfect crystal, and any on an element, but not those behind its hull of competing phases."]}}